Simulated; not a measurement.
{"formula": "Sr8AuGa2", "space_group": "Cm", "property": "Mössbauer parameters", "of": {"nucleus": "197Au"}, "method": {"name": "r²SCAN", "program": "dft", "known_error": "Those of linear gold(I) were 11 to 38% too small, and those of square-planar gold(III) up to 1.9 mm/s off, most of all where the measured one is near zero. These runs use the DFT code's usual PAW data, as the ground state did."}, "notes": ["The hyperfine field rests on the calculated magnetic order, leaves out its orbital and dipolar parts, which can be as large, and isn't given as a value. It has hardly been tested at this nucleus, and may be several times off.", "Spin–orbit coupling is left out, which can move the gradients at and beside Au. In our tests it moved some heavy elements' by next to nothing, and Bi's in Bi₂Se₃ by over half.", "The gradients are those of the magnetic state, whose order, uneven filling of the orbitals or slight distortion can give a site a gradient or an asymmetry that the structure's symmetry forbids.", "Where the asymmetry is near 1, the signs and Vzz's axis say little.", "The line was fitted to shifts from −1.47 to +2.45 mm/s, so one outside that range may be further off.", "The remaining notes are on the crystal's structure and ground state.", "r²SCAN can give a metal moments that are too large, or that the real one lacks, and can choose the wrong order."], "values": {"sites": {"Au": {"isomer_shift_mm_per_s": null, "quadrupole_splitting_mm_per_s": 2.23, "Vzz_1e21_V_per_m2": 18.2, "asymmetry": 1.0, "contact_hyperfine_field_T": null}}}, "structure": {"cell": {"a": 9.851, "b": 14.139, "c": 7.039, "beta": 109.53}, "sites": [["Sr", "2a", 0, 0, 0], ["Sr", "2a", 0.2774, 0, 0.5873], ["Sr", "4b", 0.1317, 0.3048, 0.7703], ["Sr", "4b", 0.3466, 0.3678, 0.3863], ["Sr", "4b", 0.4281, 0.1368, 0.1617], ["Au", "2a", 0.6453, 0, 0.0144], ["Ga", "4b", 0.1465, 0.1849, 0.3041]], "relaxed_in": "r²SCAN", "starting_structure": "a calculated one from the Alexandria database"}, "ground_state": {"method": "r²SCAN", "program": "dft", "energy_above_hull_meV_per_atom": null, "magnetic_order": "ferromagnetic"}, "notes_on_the_results": {"notes": ["The parameters are for atoms at rest. Velocities are for the γ ray of 77.3 keV. The splitting has the sign of eQVzz, for the ground level's tabulated quadrupole moment Q of +547 mb (Stone, IAEA, INDC(NDS)-0833, 2021).", "At Au the isomer shift comes out as +6.85 mm/s.", "At Au the asymmetry is so near 1 that the quadrupole splitting and Vzz have no sign.", "At Au the calculation gives a contact hyperfine field of +72.5 T, counted as positive along the crystal's net spin moment.", "By Löwdin's projections in the DFT code, Au's d orbitals hold 9.69 electrons, and dxy + dx²−y² − (dxz + dyz)/2 − dz² is +0.01, with z along the axis of Vzz. These counts move charge from anions to cations, so they compare only between sites with like neighbours, and to about 0.03 electron. A positive imbalance makes Vzz more positive, but uneven p orbitals, which aren't counted, often outweigh it.", "The isomer shift is against a source in Pt, from the density at the nucleus by a straight line that is fitted to the measured shifts of 12 sites. It misses those by nearly a fifth of their range, so the shift isn't given as a value.", "The remaining notes are on the crystal's structure and ground state.", "We don't give the energy above the hull, which is in doubt."]}, "run_times": {"this_property": ["r²SCAN single point with electric field gradients (11 atoms, 480 k-points, spin-polarised): 6.5 min on 16 vCPUs (Intel Xeon).", "r²SCAN single point with electric field gradients on a coarser k-mesh as a check (11 atoms, 200 k-points, spin-polarised): 3.5 min on 16 vCPUs (Intel Xeon).", "r²SCAN single point, 2 runs (11 atoms, 200 k-points, spin-polarised): 4.2 to 16 min each on 16 vCPUs.", "Together these used 8.0 vCPU-hours."]}}